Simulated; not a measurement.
{"formula": "SrLaMn2O6", "space_group": "Imm2", "property": "relaxed structure and formation energy", "method": {"name": "r²SCAN+U (U = 1.7 eV on Mn)", "program": "dft", "known_error": "On oxides and halides with a U in our tests, it missed measured formation enthalpies by 0.03 eV per atom and volumes by 1% on average. Its competing phases and elements may have used any of our builds. Put on one zero, their energies agreed within 0.13 meV per atom in nine of ten, but about one magnetic run in fifty ended in another state."}, "notes": ["A learned potential took the relaxation's first steps, and DFT finished it. No distortion of lower symmetry was looked for, except any that an order of spins or orbitals brings, so the crystal may be unstable against one.", "The hull is built from a list of measured and predicted phases of these elements, in the same method. Most of those were relaxed by a learned potential and then loosely by DFT, which in a few left the potential's cell as it was.", "The energies of the metals with a U, and of O₂, F₂ and Cl₂, each have a shift that is fitted to measured formation enthalpies.", "The states at the Fermi level are averaged over about 0.1 eV.", "A label such as O1 counts that element's sites, in the structure's order.", "The formation energy is relative to fcc Sr (ferromagnetic in r²SCAN, unlike the real metal; the moments lower that metal by about 8 meV per Sr atom), double hcp La, Mn's fitted energy and O₂'s fitted energy.", "r²SCAN+U can choose the wrong magnetic order, or give one to a crystal that really has none."], "caution": "Some of these results are doubtful; see the notes after them.", "structure": {"cell": {"a": 5.458, "b": 7.675, "c": 5.502}, "sites": [["Sr", "2a", 0, 0, 0], ["La", "2b", 0, 0.5, 0.0033], ["Mn", "4d", 0, 0.2499, 0.5004], ["O", "2a", 0, 0, 0.4585], ["O", "2b", 0, 0.5, 0.554], ["O", "8e", 0.2462, 0.2746, 0.2463]], "relaxed_in": "r²SCAN+U (U = 1.7 eV on Mn)", "before_relaxation": {"source": "a guess, made by putting other elements into another crystal's structure, and relaxing or resizing it with learned potentials", "space_group": "Pmn2_1", "cell": {"a": 7.667, "b": 5.446, "c": 5.469}, "sites": [["Sr", "2a", 0, 0.2463, 0], ["La", "2a", 0, 0.7447, 0.4966], ["Mn", "4b", 0.2499, 0.2497, 0.4993], ["O", "2a", 0, 0.2522, 0.5353], ["O", "2a", 0, 0.7512, 0.9508], ["O", "4b", 0.2272, 0.9886, 0.2608], ["O", "4b", 0.2289, 0.4961, 0.2457]]}}, "values": {"formation_energy_eV_per_atom": -2.801, "energy_above_hull_meV_per_atom": 0, "band_gap_eV": 0.0, "states_at_fermi_level_per_eV_per_atom": 0.11, "unenhanced_sommerfeld_coefficient_mJ_per_K2_per_mol_of_atoms": 0.25, "density_g_per_cm3": 6.23, "volume_Å3_per_atom": 11.52, "magnetic_order": "ferromagnetic", "kind_of_order_is_decided_in_this_method": true, "net_moment_μB_per_formula_unit": 7.0, "dimensions_of_bonding": 3, "is_polar": true, "nearest_neighbours_Å": {"Mn–O": 1.93, "La–O": 2.47, "Sr–O": 2.52}, "neighbours": {"Sr": "12 O at 2.52 to 2.98 Å [SrO₁₂ cuboctahedron]", "La": "12 O at 2.47 to 3.03 Å [LaO₁₂ cuboctahedron]", "Mn": "6 O (1 at 1.93, 1 at 1.94 and 4 at 1.95 Å) [MnO₆ octahedron]", "O1": "2 Mn at 1.93 Å (166° apart), 2 Sr at 2.52 and 2.98 Å and 2 La at 2.74 Å", "O2": "2 Mn at 1.94 Å (163° apart), 2 La at 2.47 and 3.03 Å and 2 Sr at 2.75 Å", "O3": "2 Mn at 1.95 Å (169° apart), 2 La at 2.57 and 2.89 Å and 2 Sr at 2.62 and 2.84 Å"}, "shortest_distances_of_other_pairs_Å": {"La–Mn": 3.34, "Sr–Mn": 3.34, "Mn–Mn": 3.84, "Sr–La": 3.84}, "lowest_mixture_of_other_formulas": [{"formula": "Sr3La5Mn8O24", "space_group": "C2", "share_of_atoms": 0.8, "formation_energy_eV_per_atom": -2.863, "structure_is_from": "the Materials Project"}, {"formula": "SrMnO3", "space_group": "C222_1", "share_of_atoms": 0.2, "formation_energy_eV_per_atom": -2.551, "structure_is_from": "the Materials Project"}], "energy_above_that_mixture_meV_per_atom": 0}, "measured": ["Measured on La0.5Sr0.5MnO3 (alloy, rhombohedral perovskite, R-3c): density 6.24 g/cm³ (powder XRD Rietveld)."], "notes_on_the_results": {"notes": ["The crystal's relaxation began in space group Pmn2_1 with 20 atoms in the primitive cell, and ended within 0.03 Å of the higher symmetry of space group Imm2.", "Through its 12 O, Sr shares faces with 6 La and 8 Mn, and corners with 12 Sr. Through its 12 O, La shares faces with 6 Sr and 8 Mn, and corners with 12 La. Through its 6 O, Mn shares faces with 4 Sr and 4 La, and corners with 6 Mn (Mn–O–Mn 163 to 169°).", "Another structure of this formula, one from the Materials Project in space group I-42m, lies 1 meV per atom below the crystal, which counts as a tie, and has nearly the same volume.", "Occupations of the d shells' natural orbitals, out of 1 for each spin, with U = 1.7 eV on Mn: Mn, majority 1.00, 0.99 × 2, 0.65, 0.62 and minority 0.24, 0.23, 0.10 × 3.", "The electrons with a U may settle in several states, and this is the lowest that a search found in this cell.", "The crystal comes out as a metal with its U, which suits insulators: a U favours moments, and an order of charges or orbitals that would open a gap can be missed."]}, "run_times": {"relaxation_and_ground_state": ["The learned potential PET-OMat, first guess at the structure, which DFT may not use (20 atoms): 11 s on 4 vCPUs (AMD EPYC).", "r²SCAN+U single point, 23 runs (20 atoms, spin-polarised): from 7 s (24 k-points, light settings) to 52 s (90 k-points, light settings) on 4 vCPUs, summing to 8.3 min.", "r²SCAN+U single point, 15 runs (spin-polarised): from 12 s (10 atoms, 9×9×9 k-mesh) to 50 s (20 atoms, 90 k-points, light settings) on 16 vCPUs, summing to 5.9 min.", "r²SCAN+U search for the lowest filling of the orbitals, 3 runs (20 atoms, 18 k-points, spin-polarised, light settings): 16 s to 1.7 min each on 4 vCPUs, summing to 2.5 min.", "r²SCAN+U relaxation, 7 runs (spin-polarised): from 45 s (20 atoms, 200 k-points, 7 steps) to 4.0 min (40 atoms, 100 k-points, 11 steps) on 16 vCPUs, summing to 15 min.", "r²SCAN+U single point with band energies, 2 runs (10 atoms, 9×9×9 k-mesh, spin-polarised): 22 s (bands at 280 k-points) and 26 s (bands at 25 k-points) on 16 vCPUs.", "Together these used 6.4 vCPU-hours."]}}